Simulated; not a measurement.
{"formula": "Ce2Zn6Ge3", "space_group": "P-62m", "property": "relaxed structure and formation energy", "method": {"name": "r²SCAN", "program": "dft", "known_error": "On alloys and other crystals with few anions or none in our tests, it missed measured formation enthalpies by 0.05 eV per atom and volumes by 1.5% on average."}, "notes": ["A learned potential took the relaxation's first steps, and DFT finished it. No distortion of lower symmetry was looked for, except any that an order of spins or orbitals brings, so the crystal may be unstable against one.", "The hull is built from a list of measured and predicted phases of these elements, in the same method. Most of those were relaxed by a learned potential and then loosely by DFT, which in a few left the potential's cell as it was.", "The states at the Fermi level are averaged over about 0.1 eV.", "A label such as Zn1 counts that element's sites, in the structure's order.", "The formation energy is relative to fcc Ce, hcp Zn and diamond Ge.", "Our list of phases has no other structure of this formula, so none was compared.", "r²SCAN leaves the 4f electron of trivalent Ce at the Fermi level, which can make an insulator a metal. A partly filled 4f shell has several states in r²SCAN, and a calculation can end in one that is up to 0.1 eV per atom above the lowest.", "r²SCAN can give a metal moments that are too large, or that the real one lacks, and can choose the wrong order.", "The moment on Ce is the spin alone, without the orbital moment, which opposes the spin and is usually larger."], "caution": "Some of these results are doubtful; see the notes after them.", "values": {"formation_energy_eV_per_atom": -0.474, "energy_above_hull_meV_per_atom": 0, "cohesive_energy_eV_per_atom": 3.06, "band_gap_eV": 0.0, "states_at_fermi_level_per_eV_per_atom": 0.16, "unenhanced_sommerfeld_coefficient_mJ_per_K2_per_mol_of_atoms": 0.37, "density_g_per_cm3": 7.15, "volume_Å3_per_atom": 18.79, "magnetic_order": "antiferromagnetic", "kind_of_order_is_decided_in_this_method": false, "net_moment_μB_per_formula_unit": 0.0, "dimensions_of_bonding": 3, "is_polar": false, "nearest_neighbours_Å": {"Zn–Zn": 2.49, "Zn–Ge": 2.52, "Ce–Ge": 3.14}, "neighbours": {"Ce": "6 Ge at 3.14 Å and 9 Zn (3 at 3.24 and 6 at 3.42 Å)", "Zn1": "6 Zn (2 at 2.49 and 4 at 2.81 Å), 2 Ge at 2.52 Å and 2 Ce at 3.24 Å", "Zn2": "3 Ge (1 at 2.54 and 2 at 2.62 Å), 4 Zn at 2.81 Å and 4 Ce at 3.42 Å", "Ge": "5 Zn (2 at 2.52, 1 at 2.54 and 2 at 2.62 Å) and 4 Ce at 3.14 Å"}, "lowest_mixture_of_other_formulas": [{"formula": "Ce2Zn5Ge3", "space_group": "Ibam", "share_of_atoms": 0.813, "formation_energy_eV_per_atom": -0.489, "structure_is_by_analogy": true}, {"formula": "CeZn13", "space_group": "Fm-3c", "share_of_atoms": 0.134, "formation_energy_eV_per_atom": -0.212, "structure_is_by_analogy": true}, {"formula": "Ce2Zn3Ge6", "space_group": "Cmcm", "share_of_atoms": 0.053, "formation_energy_eV_per_atom": -0.446, "structure_is_from": "the Materials Project"}], "energy_above_that_mixture_meV_per_atom": -24}, "measured": ["Measured at an unlisted temperature: a = 7.677 Å and c = 4.116 Å (Grytsiv et al., Journal of Physics: Condensed Matter 15, 3053, 2003; COD 1533550). The relaxed volume is 1.6% smaller. In the measured cell, the relaxed fractional coordinates put every atom within 0.02 Å of its measured place.", "Measured: saturation moment per atom 0.1455 μB (2 K, magnetization at 6 T).", "Measured: volume 19.10 Å³/atom (diffraction)."], "structure": {"cell": {"a": 7.628, "c": 4.102}, "sites": [["Ce", "2c", "1/3", "2/3", 0], ["Zn", "3f", 0.1884, 0, 0], ["Zn", "3g", 0.7127, 0, 0.5], ["Ge", "3g", 0.3802, 0, 0.5]], "relaxed_in": "r²SCAN", "before_relaxation": {"source": "a measured one from the Crystallography Open Database", "space_group": "P-62m", "cell": {"a": 7.677, "c": 4.116}, "sites": [["Ce", "2c", "1/3", "2/3", 0], ["Zn", "3f", 0.1897, 0, 0], ["Zn", "3g", 0.7108, 0, 0.5], ["Ge", "3g", 0.3808, 0, 0.5]]}}, "notes_on_the_results": {"notes": ["The relaxed crystal is itself among the listed phases, one from the Materials Project, and the Materials Project or the COD lists a sample in its space group.", "The magnetic order is undecided, since the states that were compared may fill their orbitals differently.", "In its magnetic order, a distortion strains the crystal by up to 0.2%, which is averaged out in the structure that is given.", "It has no gap, as the valence and conduction bands overlap, by at least 0.34 eV."]}, "run_times": {"relaxation_and_ground_state": ["r²SCAN single point, 5 runs (11 atoms): from 54 s (54 k-points, spin-polarised) to 2.7 min (360 k-points, spin-polarised, light settings) on 4 vCPUs (AMD EPYC), summing to 7.8 min.", "r²SCAN single point, 9 runs (spin-polarised): from 45 s (22 atoms, 5×5×5 k-mesh, light settings) to 5.4 min (22 atoms, 240 k-points) on 16 vCPUs (AMD EPYC), summing to 22 min.", "r²SCAN relaxation, 2 runs (spin-polarised): 2.5 min (11 atoms, 225 k-points, 6 steps) and 7.4 min (22 atoms, 5×5×5 k-mesh, 5 steps) on 16 vCPUs.", "r²SCAN single point with band energies, 3 runs (22 atoms, 240 k-points, spin-polarised): from 5.8 min (bands at 7 k-points) to 6.5 min (bands at 31 k-points) on 16 vCPUs (AMD EPYC), summing to 19 min.", "Together these used 14 vCPU-hours."]}}